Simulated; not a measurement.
{"formula": "BaMg2Se3", "space_group": "Immm", "property": "refractive index and optical absorption", "method": {"name": "r²SCAN+rVV10 by independent particles, moved to HSE06's gap, without excitons, local fields, phonons or spin–orbit coupling", "program": "dft", "known_error": "In our tests on 54 crystals with direct gaps over 1.2 eV, it missed the refractive index measured below the gap by 3% on average, while Abbe numbers were about a quarter too high, and absorption near the edge was often only half the measured."}, "notes": ["The onsets share the error of HSE06's gap. In our tests on 150 semiconductors to which it gave 1 to 4 eV, HSE06 missed the measured gap by 0.3 eV on average, and was up to about 1 eV too narrow in ionic ones.", "Coordinates of k are in the reciprocal axes of the conventional cell.", "The remaining notes are on the crystal's structure and ground state.", "The gap in r²SCAN+rVV10 is typically 20 to 30% too narrow, by our tests."], "caution": "Some of these results are doubtful; see the notes after them.", "values": {"refractive_index_at_long_wavelengths": 2.29, "electronic_permittivity": 5.24, "refractive_index_at_589_nm": 2.4, "refractive_index_at_589_nm_by_polarisation": {"along a": 2.37, "along b": 2.44, "along c": 2.41}, "birefringence_at_long_wavelengths": 0.061, "birefringence_at_589_nm": 0.073, "abbe_number": null, "onset_of_direct_absorption_at_1_per_μm_eV": 3.19, "onset_above_band_gap_eV": 0.75, "onset_of_direct_absorption_at_10_per_μm_eV": 3.83, "direct_absorption_at_589_nm_per_μm": 0, "efficiency_of_an_ideal_solar_cell_0.5_μm_thick_by_direct_absorption_percent": 3.3}, "structure": {"cell": {"a": 4.222, "b": 5.46, "c": 13.593}, "sites": [["Ba", "2a", 0, 0, 0], ["Mg", "4i", 0, 0, 0.31], ["Se", "2c", 0.5, 0.5, 0], ["Se", "4j", 0.5, 0, 0.1963]], "relaxed_in": "r²SCAN+rVV10", "starting_structure": "a calculated one from the Alexandria database"}, "ground_state": {"method": "r²SCAN+rVV10", "program": "dft", "energy_above_hull_meV_per_atom": 34, "magnetic_order": "none"}, "notes_on_the_results": {"notes": ["Every transition is moved up by 0.48 eV, which makes the least direct gap 2.78 eV, as in HSE06. The band gap in HSE06 is 2.43 eV, and without phonons nothing is absorbed between the two.", "The transition across r²SCAN+rVV10's least direct gap, at the zone-boundary point k = (0, 0, 1), is weak: its Kane energy 2|p|²/m is 0.50 eV, as a mean over polarisations (1.5 along a, 0.00 along b and 0.00 along c). The first transition at that point whose mean Kane energy is 1 eV or more lies 1.64 eV higher.", "Direct absorption that is under 1 per μm, but can still matter in a thick piece, begins at the least direct gap of 2.78 eV.", "Some polarisation reaches 1 per μm at 2.87 eV, and at 3.46 eV all of them do, a spread of 0.59 eV. By axis, it is first reached at 2.87 eV along a, 3.19 eV along b and 3.46 eV along c.", "Up to 10 eV, the mean ε₂, smoothed, has a peak of 10 at 6.1 eV.", "The mean index rises by 0.0971 from 656 to 486 nm, for an Abbe number of 14.5, which doesn't count, since with phonons the crystal would absorb some of that light across its indirect gap.", "Sunlight (AM1.5G) offers 7.1 mA/cm² above the band gap of 2.43 eV, of which a film 500 nm thick on a mirror, with no reflection at its front, absorbs 1.7 by direct transitions. With only the radiative loss of a perfect absorber with that gap, a film's efficiency would be 3.3%. With so indirect a gap a real film also absorbs with a phonon's help, as silicon does, and could be far more efficient."]}, "run_times": {"this_property": ["HSE06 single point with band energies (6 atoms, 72 k-points, bands at 3 k-points): 13 s on 16 vCPUs (AMD EPYC).", "r²SCAN+rVV10 single point with independent-particle optics, 2 runs (6 atoms, 135 k-points): 12 s (1 k-point for the optics, 17 empty bands) and 84 s (34 empty bands) on 4 vCPUs (AMD EPYC).", "Together these used 9.9 vCPU-minutes."]}}